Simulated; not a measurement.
{"formula": "CoGaAl", "space_group": "Pnma", "property": "Bader charges", "method": {"name": "r²SCAN, with Bader's analysis of the density", "program": "our DFT code", "known_error": "In our tests on over 100 crystals, our DFT code's and VASP's mean charges of an element differed by 0.01 e in the median, and by about 0.3 e at most, in perchlorates, where our DFT code's match a calculation with all the electrons."}, "notes": ["A Bader charge is not an oxidation state: in a salt it's usually smaller, and in an alloy it also counts how the atoms share the space.", "Our own script averages the atoms' charges, and gives any maximum of the density on a bond between two like atoms of a non-metal or metalloid to those atoms.", "Electrons between the atoms, as in an electride, count as an atom's unless the density has a maximum there.", "The remaining notes are on the crystal's structure and ground state.", "r²SCAN puts the magnetic metals Cr, Fe and Co too low in energy beside many of their compounds, so one that has been made can seem unstable, most of all where that element is among its competing phases."], "values": {"mean_charges_e": {"Co": -1.67, "Ga": -0.11, "Al": 1.78}, "mean_basin_volumes_Å3": {"Co": 18.5, "Ga": 17.5, "Al": 8.1}}, "structure": {"cell": {"a": 7.764, "b": 4.02, "c": 5.644}, "sites": [["Co", "4c", 0.1134, 0.25, 0.0012], ["Ga", "4c", 0.3608, 0.25, 0.2532], ["Al", "4c", 0.3571, 0.25, 0.7427]], "relaxed_in": "r²SCAN", "starting_structure": "a calculated one from the Alexandria database"}, "ground_state": {"method": "r²SCAN", "program": "our DFT code", "energy_above_hull_meV_per_atom": 95, "magnetic_order": "none"}, "run_times": {"this_property": ["Our DFT code, r²SCAN single point with Bader charges (12 atoms, 480 k-points): 73 s on 4 vCPUs (AMD EPYC)."]}}